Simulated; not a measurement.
{"step": "cyclo[CH2CH2CH2CH2CH]* → cyclo[CH2CH2CH2CHCH]* + H*", "face": "NiSi(010)", "about": "Part of a network of reactions for the thermal atomic layer deposition of NiSi on itself. The slab was cut from the crystal at rev-vdW-DF2's lattice (a = 5.156, b = 3.364, c = 5.600 Å), and is 6.7 Å thick, with its lowest 40% of atoms held and Ni and Si outermost. In rev-vdW-DF2 its surface energy is 16% above that of the lowest face that was tried, (111), at chemical potentials midway between those of the film's equilibria with its two neighbouring solids. In rev-vdW-DF2's tests of this slab with Cl, CO and an adatom, a finer k-mesh than the energies' moved an energy of adsorption by up to 0.01 eV (0.9%), a wider cell (where the site was the same) by 0.05 eV (3.9%), and more held layers by 0.03 eV (2.3%), where the percentages are of those energies' mean size. Large adsorbates in the wide cell also shift the top atoms sideways, by up to 0.5 Å, which those tests don't cover. ", "method": "Plane-wave PAW DFT in our DFT code. rev-vdW-DF2 made the structures and vibrations, from starts that learned potentials proposed, and r²SCAN+rVV10, optB88-vdW and RPBE are single points on those structures. optB88-vdW is close kin to rev-vdW-DF2, so their agreement shows little, and RPBE has no dispersion, so it binds large fragments too weakly. A star marks what is adsorbed. Each fragment is alone in its cell on a clean face, where a film that grows is crowded and rough. Energies are electronic, with no zero-point energy unless they say so. The slab is Ni40Si40, with its lowest 32 atoms held, in a cell of 1.16 nm² by 25 Å, with a dipole correction. Its k-mesh is 2×2 shifted for structures and 3×3 shifted for energies, which are extrapolated from a Gaussian smearing of 0.2 eV. Each energy had a search for lower electronic states. rev-vdW-DF2's also tested for a magnet, and the other methods have spin only where it found one. Wavenumbers are with the slab held still, so by the reduced mass the stretch of a bond to one of its atoms is too low, by up to about half where that atom is much the lighter. Reactants and products are each at their lowest found, and apart, from runs that aren't among those timed here. Atoms count as bonded within 1.22 times the sum of their covalent radii plus 0.1 Å, and hollows of different stacking aren't told apart.", "search": "The learned potential PET-MAD began 18 scans and 40 guesses with the bonds half made, and refined the lowest, which it also tried at 24 other places. Another learned potential climbed from 32 copies of the lowest tops. DFT tried 4 of the lowest paths, and a lower one may exist. Moves between sites and conformers are taken to be faster than the step. One calculator jumped between all these structures, which is the likely cause of any warning on its trajectory's energy.", "known_errors": ["Against 15 barriers of small molecules on Ru, Rh, Ir and NiAl, derived from measurements (three are those of functionals that match molecular beams, one of them RPBE), the mean absolute error was 0.41 eV (46% of the mean size) in rev-vdW-DF2, 0.50 (55%) in r²SCAN+rVV10, 0.35 (39%) in optB88-vdW and 0.16 (18%) in RPBE. On average rev-vdW-DF2 put the 7 from the gas 0.56 eV (77%) too low, the 5 splittings on the surface 0.29 eV (31%) too low and the 3 recombinations 0.28 eV (22%) too high. In rev-vdW-DF2, 29 differences between them of over 0.2 eV (0.87 on average) were 58% off, and 86% had the right sign. So rev-vdW-DF2 missed our pass mark (0.2 eV and 25%, with differences under 50% off and 85% right in sign). RPBE met it. Trends between faces are barely tested. No measured case had a halogen, a precursor or a large ligand, or was on Mo or a silicide.", "A random 162 steps were searched again on PET-MAD alone, about three times as hard and from another seed. In rev-vdW-DF2 its top was over 0.1 eV lower (about 14% of a typical barrier) in 24, and that much higher in 11. Only 10 of the lower ones were converged saddles that lead to the products, and those were at most 0.5 eV lower.", "As a test of the program alone, VASP made r²SCAN+rVV10 single points on the same structures for 1099 steps of smaller fragments without spin. Its barriers differed from our DFT code's by a mean 0.004 eV (0.6% of their mean size), and by at most 0.03."], "outcome": "The top is a saddle that was converged on DFT's forces, with a negative curvature along its mode. DFT relaxations from its two sides gave the structures before and after it. Those could stop at 0.05 eV/Å, so either may be a shelf and no true minimum.", "top_above_the_reactants_eV": {"rev-vdW-DF2": 1.03, "r²SCAN+rVV10": 1.07, "optB88-vdW": 1.05, "RPBE": 1.1, "range": "0.07 eV, 7% of their mean size (0.04 eV without RPBE)"}, "reaction_energy_eV": {"rev-vdW-DF2": -0.48, "r²SCAN+rVV10": -0.68, "optB88-vdW": -0.44, "RPBE": -0.25, "range": "0.43 eV, 93% of their mean size (0.24 eV without RPBE)", "signs": "agree"}, "rates": {"about": "By transition-state theory, at kT/h over the highest in free energy of the top and the two sides, with no tunnelling, diffusion or count of equivalent paths. Where two fragments meet, a constant is per site, and is to be multiplied by both coverages. The adsorbate's atoms vibrate harmonically on a rigid slab, with imaginary modes and those under 50 cm⁻¹ raised to that, which understates the entropy of what is loosely bound.", "°C": [200, 300, 400], "forward": {"rev-vdW-DF2_zero_point_change_to_the_top_eV": -0.16, "rev-vdW-DF2_prefactor_over_the_top_at_300_°C_per_s": "4.0e+12", "log10_rate_constant_per_s": {"rev-vdW-DF2": [3.2, 4.9, 6.1], "r²SCAN+rVV10": [2.8, 4.6, 5.9], "optB88-vdW": [3.0, 4.8, 6.0], "RPBE": [2.5, 4.3, 5.6], "range": [0.7, 0.6, 0.5], "range_without_RPBE": [0.4, 0.3, 0.2]}}, "backward": {"rev-vdW-DF2_zero_point_change_to_the_top_eV": -0.05, "rev-vdW-DF2_prefactor_over_the_top_at_300_°C_per_s": "2.7e+13", "log10_rate_constant_per_s": {"rev-vdW-DF2": [-2.2, 0.6, 2.5], "r²SCAN+rVV10": [-4.8, -1.5, 0.7], "optB88-vdW": [-2.0, 0.8, 2.7], "RPBE": [-0.6, 1.9, 3.7], "range": [4.2, 3.4, 3.0], "range_without_RPBE": [2.8, 2.3, 2.0]}}}, "in_rev-vdW-DF2": {"apart": {"cyclo[CH2CH2CH2CH2CH]*": "C to 1 Si", "cyclo[CH2CH2CH2CHCH]*": "C to 1 Si (×2)", "H*": "H to 1 Si"}, "along_the_path": {"before": {"eV_against_the_top_on_the_structures_mesh": -0.96, "parting_C12–H14_Å": 1.11, "bonded": "C to 1 Si"}, "top": {"eV_against_the_top_on_the_structures_mesh": 0.0, "parting_C12–H14_Å": 1.95, "bonded": "C to 1 Si; H to 1 Si"}, "after": {"eV_against_the_top_on_the_structures_mesh": -0.13, "parting_C12–H14_Å": 2.77, "bonded": "H to 1 Si"}}, "at_the_top": {"bonds_to_the_slab_Å": {"C1–Si(s)": [2.15], "H14–Si(s)": [1.53]}, "own_bonds_Å": {"C1–C3": 1.53, "C3–C6": 1.53, "C6–C9": 1.54, "C1–C12": 1.41, "C9–C12": 1.5}, "bader_charge_e": -0.68, "bader_charges_e": {"C1": -0.35, "C3": 0.04, "C6": 0.04, "C9": 0.04, "C12": -0.04}, "work_function_eV": {"clean": 5.01, "with_it": 4.12}, "largest_move_of_a_slab_atom_Å": 0.14, "wavenumbers_cm-1": "234i 49 72 115 132 195 285 345 438 561 633 722 799 826 854 882 905 915 947 992 1003 1053 1091 1158 1190 1248 1251 1270 1307 1378 1407 1427 1436 1843 2868 2886 2892 2915 2949 2976 3011 3071", "structure_Å": "C1 0.00 0.00 2.08; H2 0.41 -1.00 1.85; C3 -1.28 0.13 2.91; H4 -1.21 -0.57 3.77; H5 -2.20 -0.13 2.35; C6 -1.23 1.59 3.38; H7 -1.60 2.24 2.57; H8 -1.84 1.78 4.27; C9 0.27 1.84 3.59; H10 0.58 2.90 3.53; H11 0.59 1.47 4.59; C12 0.91 0.96 2.56; H13 1.99 0.90 2.40; H14 0.99 2.47 1.33; Si(s) -0.50 0.32 0.01; Si(s) 1.69 2.89 0.03"}}, "run_times": ["a search for a fragment's poses with the learned potential PET-MAD (94 atoms): 1,050 s on 16 vCPUs (Intel Xeon).", "a search for a step's saddles with the learned potential PET-MAD (94 atoms): 1,241 s on 16 vCPUs (AMD EPYC).", "rev-vdW-DF2 search for a saddle and its ends in our DFT code, with the learned potential PET-MAD choosing the steps, 2 runs (94 atoms): 592 to 673 s each on 16 vCPUs (AMD EPYC, Intel Xeon).", "rev-vdW-DF2 relaxation of a slab in our DFT code (80 atoms): 40 s on 16 vCPUs (Intel Xeon).", "rev-vdW-DF2 single point on a slab in our DFT code, with a search for lower electronic states, 3 runs (80 to 94 atoms): 38 to 545 s each on 16 vCPUs (AMD EPYC, Intel Xeon).", "r²SCAN+rVV10 single point on a slab in our DFT code, with a search for lower electronic states, 2 runs (80 to 94 atoms): 150 to 477 s each on 16 vCPUs (AMD EPYC, Intel Xeon).", "optB88-vdW single point on a slab in our DFT code, with a search for lower electronic states, 2 runs (80 to 94 atoms): 35 to 96 s each on 16 vCPUs (AMD EPYC, Intel Xeon).", "RPBE single point on a slab in our DFT code, with a search for lower electronic states, 2 runs (80 to 94 atoms): 28 to 288 s each on 16 vCPUs (AMD EPYC, Intel Xeon).", "searches for saddles and their ends with a learned potential, and not DFT (94 atoms): 27 s on one shared H100.", "rev-vdW-DF2 force constants of an adsorbate by finite differences in our DFT code, 3 runs (94 atoms): 467 to 852 s each on 16 vCPUs (AMD EPYC, Intel Xeon)."]}